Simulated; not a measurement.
{"formula": "Ba2Ca2Ni3C5", "space_group": "C2/m", "property": "orbital make-up of the electronic states", "method": {"name": "r²SCAN, with Löwdin's projections of the states", "program": "our DFT code", "known_error": "In our tests on 61 crystals, our DFT code and VASP agreed within 0.05 eV on a centre and 1 point on a share nine times in ten, but another choice of orbitals often changes a share by 10 to 60% of itself, and typically moves a centre by 0.1 eV, or by 0.3 for an early metal's d and 0.7 for a metal's p."}, "notes": ["Our DFT code projects the states on free atoms' orbitals, made orthogonal by Löwdin's method, and our own script averages over energy, so counts and shares are approximate.", "A shell's centre is the mean energy of the middle 80% of its filled states, over all its element's atoms, and its marks are the means around their 10% and 90% points. Its count includes its share of the bonds, so a formally empty shell has one too.", "Energies are from the Fermi level, and states are counted down to −12 eV, or −17 for Ba 5p and C 2p. A shell may have gaps between its marks, so its centre is a mean and needn't be a level. Weight in a distant band can pull a mark far out, and the centre too.", "Densities of states are of both spins, and are converged to about 5%, except beside narrow peaks and in dips. Those at the Fermi level are averaged over about 0.1 eV, so beside a steep edge they take in its tail.", "The rest of the states lies in shells that aren't named, such as most elements' outer s, or in no orbital, as between the atoms. Most metals' empty p shells aren't projected on, so their neighbours' counts and shares take in part of that weight.", "The empty d shells of Ba and Ca are projected on for the shares, and not for the counts.", "The d shells of Ba and Ca are wide enough to take in part of the neighbours' states, so their weight at the Fermi level can be too high.", "These states are calculated without spin–orbit coupling, which would split Ba 5p."], "values": {"filled_shells": {"Ba 5p": {"electrons_per_atom": 6.0, "centre_eV": -14.26, "lower_mark_eV": -14.9, "upper_mark_eV": -13.5}, "Ni 3d": {"electrons_per_atom": 8.8, "centre_eV": -2.04, "lower_mark_eV": -4.1, "upper_mark_eV": -1.0}, "C 2p": {"electrons_per_atom": 3.5, "centre_eV": -4.8, "lower_mark_eV": -9.6, "upper_mark_eV": -2.0}}, "states_at_the_fermi_level_per_eV_per_atom": 0.16, "mean_states_per_eV_per_atom_in_ranges_from_the_fermi_level": {"−1.5 to 0 eV": 0.52, "−0.3 to 0 eV": 0.18, "0 to 0.3 eV": 0.19, "0 to 1.5 eV": 0.48}, "shares_at_the_fermi_level_percent": {"Ba 5d": 27, "Ni 3d": 26, "C 2p": 20, "Ca 3d": 12, "the rest": 15}, "states_at_the_fermi_level_per_eV_per_atom_of_its_element": {"Ba 5d": 0.26, "Ca 3d": 0.12, "Ni 3d": 0.17, "C 2p": 0.078}}, "structure": {"cell": {"a": 11.418, "b": 3.873, "c": 10.491, "beta": 111.72}, "sites": [["Ba", "4i", 0.0872, 0, 0.3879], ["Ca", "4i", 0.2624, 0, 0.853], ["Ni", "2a", 0, 0, 0], ["Ni", "4i", 0.4439, 0, 0.1399], ["C", "2b", 0, 0.5, 0], ["C", "4i", 0.3314, 0, 0.366], ["C", "4i", 0.3823, 0, 0.2748]], "relaxed_in": "r²SCAN", "starting_structure": "a calculated one, made by putting other elements into a structure from the Materials Project or the Crystallography Open Database and relaxing it with the learned potential PET-OMat"}, "ground_state": {"method": "r²SCAN", "program": "our DFT code", "energy_above_hull_meV_per_atom": 9, "magnetic_order": "none"}, "notes_on_the_results": {"notes": ["Within 1.5 eV of the Fermi level the density of states, per eV and atom and averaged over about 0.1 eV, is highest (1.15) at −1.10 eV. It stays above half of that from −2.73 to −0.93 eV, which reaches beyond those 1.5 eV. Within 1.5 eV of the Fermi level it is lowest (0.14) at +0.10 eV."]}, "run_times": {"this_property": ["Our DFT code, r²SCAN single point with density of states, 2 runs (12 atoms, 10×10×10 k-mesh, 18×18×18 k-mesh for the density of states): 2.3 to 2.5 min each on 16 vCPUs (AMD EPYC).", "Of these, the runs added for the analysis of the shells (methods run: r²SCAN) used 36 vCPU-minutes.", "Of these, the runs added for the analysis of the Fermi level (methods run: r²SCAN) used 40 vCPU-minutes.", "A calculation may also rest on runs that weren't added for it."]}}